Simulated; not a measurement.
{"formula": "Sr2MgGe2O7", "space_group": "P-42_1m", "property": "point defect", "of": {"defect": "Mg vacancy"}, "method": {"name": "r²SCAN supercell at one k-point, searched from several starting structures in PBEsol, corrected for its size, and set against HSE06's band edges", "program": "VASP 6.6.1, with our DFT code for the band edges and the permittivity, and pydefect 0.10.1 for the correction", "known_error": "This sort of defect wasn't checked systematically, but donors' levels deeper than 0.1 eV were 0.4 eV from measured ones on average, and anion vacancies' 0.6 eV; formation energies were 0.5 eV off for Schottky and Frenkel pairs, nearly all in halides, and a like calculation of neutral oxygen vacancies was 0.8 eV off."}, "notes": ["Charges from +4 to −2 were calculated, in a supercell of 48 atoms whose images lie 9.8 Å apart. There, at one mean-value k-point, away from Γ, VASP relaxed 36 defect structures with PBEsol, and then, with r²SCAN, the best at each charge that the defect held. A relaxation stops, often at its first step in the second functional, once it is predicted to gain under 4 meV more in the first or 8 meV in the second, and that gain is counted. One that runs out of steps may have up to 50 meV left. The size correction (after Kumagai and Oba) uses a static permittivity of 7.1 to 9.6 by axis.", "Only the nearest neighbours are listed, so longer bonds may be left out.", "The remaining notes are on the crystal's structure and ground state.", "The gap in r²SCAN is typically 20 to 30% too narrow, by our tests."], "caution": "Some of these results are doubtful; see the notes after them.", "values": {"stable_charges": null, "transition_levels": null, "formation_energy_with_fermi_level_at_valence_band_top_eV": null, "formation_energy_with_fermi_level_in_mid_gap_eV": null}, "structure": {"cell": {"a": 8.175, "c": 5.318}, "sites": [["Sr", "4e", 0.1652, 0.6652, 0.4917], ["Mg", "2a", 0, 0, 0], ["Ge", "4e", 0.3572, 0.8572, 0.0505], ["O", "2c", 0, 0.5, 0.817], ["O", "4e", 0.3615, 0.8615, 0.7261], ["O", "8f", 0.0816, 0.1783, 0.7949]], "relaxed_in": "r²SCAN", "starting_structure": "a calculated one from the Materials Project"}, "ground_state": {"method": "r²SCAN", "program": "our DFT code", "energy_above_hull_meV_per_atom": 0, "magnetic_order": "none"}, "notes_on_the_results": {"notes": ["The band edges are HSE06's, by our DFT code, 5.5 eV apart. Aligned by the mean electrostatic potential, HSE06's valence-band top lies 0.80 eV below r²SCAN's, and its conduction-band bottom 0.30 eV above r²SCAN's, whose gap is 4.39 eV with the supercell's settings. Unless it is said below, a deep level stays put while those edges move, so its depth changes by that edge's shift.", "The defect's levels aren't settled, since at a charge of +4 and +2 the whole cell rearranged. Started from the same rearrangement, the perfect supercell gains nothing that matters in PBEsol, so the rearrangement is the defect's own, and reaches too far for this cell.", "The study goes on without counting those runs of the defect, so none of the numbers below is settled. That leaves no calculated state at a charge of +4, though one there may be stable. It may lie far lower, so any formation energy below may be far too high, and any charge beyond those that were calculated is a guess. As the Fermi level rises through the gap, the defect's charge goes from +3 to +2, then 0, then −2. (+3/+2) lies 0.11 eV above the valence-band top and 5.38 eV below the conduction-band bottom. (+2/0) lies 1.65 eV above the valence-band top and 3.85 eV below the conduction-band bottom. It takes more than one electron at once (negative U), and there the charge +1 lies 0.16 eV higher. (0/−2) lies 2.56 eV above the valence-band top and 2.93 eV below the conduction-band bottom. It takes more than one electron at once (negative U), and there the charge −1 lies 0.25 eV higher.", "At a charge of −2, its 4 nearest O (at first 1.94 Å away) move about 0.15 Å outwards. At a charge of 0, one O atom nearby moves 1.5 Å, and then has 1 O at 1.50 Å, while one other O atom moves 1.3 Å. At a charge of +2, its 4 nearest O (at first 1.94 Å away) move about 0.3 Å inwards, and 4 atoms have between them formed 2 O–O bonds of 1.48 Å. At a charge of +3, with one unpaired electron and 81% of the atoms' spin on four O, its 4 nearest O (at first 1.94 Å away) move about 0.3 Å inwards, and 4 atoms have between them formed 2 O–O bonds of 1.42 Å.", "Formation energy, not settled: 4.06 eV with the Fermi level in mid-gap (1.02 eV at the valence-band top and −1.44 eV at the conduction-band bottom), under the conditions of growth that favour the defect most, with a chemical potential, counted from the element at 0 K, of −5.03 eV for Mg, in equilibrium with O₂ gas at 1000 K and 1 bar and solid SrGeO₃ from the Materials Project. Under the conditions that favour it least, it costs 2.17 eV more. Where the energy is below zero, the defect would form until it had moved the Fermi level.", "At a charge of −1 the defect can capture a hole from the valence-band top, which frees 2.81 eV. Its luminescence isn't settled, since its levels aren't, so these numbers are only for information. The atoms then move, by 6.5 amu^½ Å in mass-weighted distance, and give 2.06 eV to phonons, so the emission peaks at 0.75 eV. Of that relaxation, 0.40 eV is the correction for the cell's size, mostly for the ions' polarisation beyond it. The motion and its forces are only those within the cell. By the forces that set off that motion, the phonons' mean energy is 17 meV, and so the Huang–Rhys factor is 124. That makes the band 0.44 eV wide at half its height in the cold, and 0.78 eV at 300 K. The two states' parabolas cross 0.07 eV up, which is the classical barrier to capture without light. Any error in HSE06's gap passes into these energies. This capture is at the level (0/−1), 2.81 eV above the valence-band top and 2.68 eV below the conduction-band bottom. That isn't among the levels above, since the state at a charge of −1 misses being stable by 0.25 eV where it comes nearest. In that state, with one unpaired electron and 87% of the atoms' spin on two O, one O atom nearby moves 1.3 Å, and then has 1 Ge at 1.78 Å and 1 Sr at 2.55 Å, while one other O atom moves 1.2 Å.", "At a charge of +4, +2 and 0 at least one starting structure didn't settle, or rearranged the whole cell, and is left out. At a charge of 0 or above, the vacancy's holes can bond the anions around it in many ways. So further starting structures brought those anions together, or moved one towards the empty site. The most promising new structures, if any, were also relaxed in r²SCAN, and count where it finds them clearly lower. A still lower one isn't ruled out. That near the valence-band top, and at so high a charge, (+3/+2) may not lie in the gap at all, given the error of the correction for the cell's size.", "These further numbers aren't settled. States at a charge of +4 and +2 aren't counted, since the whole cell rearranged. If they are counted, then by r²SCAN's own states, at +4, +3, +2, +1, 0, −1 and −2, (+2/0) lies 1.78 eV above the valence-band top, and the uncounted state at a charge of +4 misses being stable by 0.81 eV."]}, "run_times": {"this_property": ["Our DFT code, r²SCAN single point (24 atoms, 24 k-points): 16 s on 4 vCPUs (AMD EPYC).", "Our DFT code, HSE06 single point with band energies (24 atoms, 16 k-points, bands at 2 k-points): 69 s on 16 vCPUs (AMD EPYC).", "Our DFT code, r²SCAN single point with band energies (24 atoms, 54 k-points, bands at 4 k-points): 33 s on 4 vCPUs (AMD EPYC).", "Our DFT code, r²SCAN DFPT Γ-point phonons, permittivity and Born charges with their ground state (24 atoms, 24 k-points, further k-points of its own for the field's response): 78 s on 16 vCPUs (AMD EPYC).", "pydefect, finite-size charge corrections, 39 runs: 2 to 5 s each on 4 vCPUs (AMD EPYC), summing to 1.8 min.", "Its runs, timed or not, include those on the perfect crystal, and any on an element, but not those behind its hull of competing phases."]}}